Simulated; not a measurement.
{"material": "amorphous In₈₉Si₁₁ oxide", "family": "amorphous oxide semiconductors", "design": {"base": "In", "second": "Si", "second_percent": 11, "third": null, "third_percent": 0, "fourth": null, "fourth_percent": 0}, "nominal_atomic_percent": {"In": 34.83, "O": 60.86, "Si": 4.31}, "method": "One cell of this glass, which learned potentials quenched from the melt and DFT then relaxed. One cell's values scatter about the glass's. Springs kept the hot anions from pairing. So fast a quench leaves more disorder than a real glass has, and the composition may really crystallise or unmix. VASP then calculated the cells in r²SCAN+rVV10 at one k-point, without spin. A cell counts as relaxed if no force is over 0.15 eV/Å. A learned potential proposes how the ions follow a strain or a field, and directions in which it slides are pinned. That can leave one cell's modulus a fifth too high. The moduli are Voigt's averages, an upper bound. Neighbours are counted within 1.32 times the cation's usual distance to its three nearest anions, and their means are over the cations. The mean bond length averages each kind of bond's median. The formation energy is from the elements' crystals and molecules, whose runs had their own cutoff and k-meshes, with no correction. The electrons' responses are plain r²SCAN's. ε∞ is from our DFT code, by perturbation theory on a 3×3×3 mesh, with the cells as VASP had relaxed them. The ions' part of κ is VASP's, with Born charges from a finite field at one k-point. The spectrum is VASP's, of independent electrons on a 3×3×3 mesh, with the empty bands raised by HSE06's shift. Tauc's line is fitted where α is 30,000 to 200,000 per cm, and no gap is given where it ends well below the cells' lowest transitions. The index is at 633 nm, from our DFT code's ε∞, with that spectrum's dispersion.", "check_against_measurements": {"summary": "Against measurements on dense films and bulk glasses of oxides and oxynitrides, this method's mean error, and its root-mean-square error in a change, were: density 1% low and 5% (45 cases); Young's modulus 18% low and 21% (29 cases); index 1% high and 3% (34 cases); dielectric constant κ 3% low and 37% (76 cases); Tauc gap 13% low and 23% (31 cases, and 1 with no value). Over amorphous materials of all sorts, they were 1% high and 2% for 50 bond lengths, and 1% high and 13% for 53 coordination numbers. No formation energy or thermal conductivity was compared. Those cases had ε∞ from VASP's finite field at one k-point, so the index and κ with our DFT code's ε∞ haven't been compared with measurements.", "properties": {"density": {"bar": "met", "least_change_taken_as_resolved": "12%"}, "Young's modulus": {"bar": "missed, with an error in a change of 21% (23% among films), against a bar of 11% and 64% for predicting no change", "least_change_taken_as_resolved": "26%"}, "refractive index": {"bar": "missed, with an error in a change of 4.1% among films, against a bar of 3.5% and 19% for predicting no change", "least_change_taken_as_resolved": "7%"}, "dielectric constant κ": {"bar": "missed, with an error in a change of 37% (45% among films), against a bar of 15% and 90% for predicting no change", "least_change_taken_as_resolved": "57%"}, "mean bond length": {"bar": "missed, with an error in a change of 2.7% among films, against a bar of 2% and 22% for predicting no change", "least_change_taken_as_resolved": "4%"}, "mean coordination number": {"bar": "missed, with an error in a change of 13% (15% among films), against a bar of 10% and 69% for predicting no change", "least_change_taken_as_resolved": "17%"}}}, "atoms_in_the_cell": {"In": 34, "O": 59, "Si": 4}, "density_g_per_cm3": 6.344, "youngs_modulus_gpa": 96.429, "mean_coordination": 5.421, "mean_bond_length_angstrom": 2.122, "formation_energy_ev_per_atom": -1.9, "static_dielectric_constant": 15.671, "refractive_index": 2.108, "bulk_modulus_gpa": 97.612, "shear_modulus_gpa": 36.106, "electronic_dielectric_constant": 4.198, "hse06_gap_between_levels_at_gamma_ev": 2.39, "failures": [], "structure_from_the_learned_potential": {"cubic_cell_side_angstrom": 10.947, "positions_angstrom": {"In": [[0.485, 10.003, 7.586], [2.336, 1.873, 3.41], [9.766, 1.728, 5.729], [5.27, 4.999, 7.018], [5.657, 8.961, 6.67], [7.994, 10.031, 1.561], [4.953, 6.982, 4.456], [7.017, 4.111, 10.482], [1.849, 3.444, 7.253], [10.722, 3.869, 2.61], [9.442, 1.59, 10.666], [7.714, 2.127, 2.965], [9.589, 4.304, 8.102], [2.372, 9.112, 5.206], [8.582, 9.546, 4.993], [10.668, 7.666, 2.597], [10.862, 0.223, 2.475], [1.04, 7.079, 10.487], [3.547, 10.925, 7.875], [3.887, 3.119, 9.471], [4.942, 8.049, 9.897], [7.435, 10.281, 8.826], [8.134, 5.617, 4.591], [2.428, 10.764, 0.138], [2.318, 4.995, 4.358], [3.287, 8.195, 1.859], [2.71, 6.734, 7.565], [5.671, 1.064, 0.635], [8.597, 7.12, 10.787], [4.329, 1.987, 5.682], [10.927, 6.809, 5.615], [3.643, 4.942, 1.39], [5.261, 10.507, 3.92], [7.649, 6.973, 7.739]], "O": [[2.051, 10.794, 6.307], [7.372, 5.682, 0.841], [1.738, 3.044, 9.563], [0.184, 5.146, 9.369], [9.379, 9.1, 0.333], [6.171, 3.569, 8.53], [4.994, 6.913, 0.938], [4.176, 5.236, 5.254], [10.084, 10.59, 6.104], [1.139, 8.114, 6.862], [6.661, 6.224, 5.92], [9.139, 1.126, 1.704], [10.891, 3.324, 0.573], [7.288, 8.087, 1.642], [1.923, 10.598, 9.071], [0.194, 0.04, 0.199], [8.359, 3.055, 6.844], [9.234, 7.419, 4.364], [8.659, 3.071, 9.629], [3.912, 8.938, 3.677], [3.905, 1.339, 10.667], [5.467, 6.874, 8.131], [5.148, 9.758, 8.572], [10.876, 2.815, 7.134], [5.982, 3.071, 6.105], [9.305, 5.865, 6.62], [3.577, 2.041, 7.681], [6.83, 1.032, 7.793], [6.498, 8.957, 4.661], [8.192, 0.903, 4.577], [7.212, 8.269, 9.651], [4.369, 1.453, 3.662], [9.596, 9.626, 3.006], [1.971, 0.199, 2.238], [3.423, 4.715, 8.044], [2.884, 7.451, 9.494], [6.784, 2.741, 1.209], [9.609, 10.819, 9.149], [2.486, 2.94, 5.259], [10.301, 6.542, 0.88], [4.86, 4.198, 10.901], [3.876, 7.918, 6.158], [1.371, 8.427, 1.162], [8.763, 3.899, 3.557], [7.778, 9.004, 7.061], [7.375, 0.213, 10.722], [1.9, 5.206, 0.254], [1.477, 5.456, 6.322], [0.027, 8.633, 9.371], [3.347, 6.337, 2.919], [4.123, 9.515, 0.456], [1.02, 8.072, 4.139], [6.464, 0.211, 2.389], [4.775, 10.832, 5.986], [0.314, 5.525, 3.697], [2.301, 3.749, 2.558], [0.131, 1.983, 3.717], [6.358, 6.108, 3.187], [8.255, 5.668, 9.221]], "Si": [[0.916, 4.134, 10.441], [6.461, 6.718, 1.691], [6.917, 2.56, 7.391], [10.355, 9.836, 10.252]]}}, "structure_relaxed_by_dft": {"cubic_cell_side_angstrom": 10.909, "positions_angstrom": {"In": [[0.466, 9.997, 7.555], [2.329, 1.87, 3.414], [9.728, 1.732, 5.67], [5.247, 4.994, 6.988], [5.622, 8.898, 6.681], [7.973, 9.987, 1.562], [4.945, 6.984, 4.429], [6.998, 4.077, 10.437], [1.836, 3.446, 7.221], [10.677, 3.856, 2.595], [9.419, 1.581, 10.639], [7.648, 2.111, 2.956], [9.562, 4.278, 8.066], [2.351, 9.114, 5.173], [8.535, 9.505, 4.984], [10.616, 7.645, 2.592], [10.822, 0.219, 2.487], [1.049, 7.047, 10.463], [3.534, 10.895, 7.859], [3.867, 3.124, 9.438], [4.944, 8.03, 9.88], [7.42, 10.25, 8.792], [8.111, 5.572, 4.586], [2.409, 10.73, 0.15], [2.301, 4.998, 4.338], [3.267, 8.182, 1.852], [2.687, 6.729, 7.544], [5.627, 1.015, 0.63], [8.597, 7.072, 10.749], [4.314, 1.976, 5.664], [10.884, 6.793, 5.595], [3.644, 4.922, 1.392], [5.26, 10.47, 3.929], [7.649, 6.949, 7.711]], "O": [[2.04, 10.8, 6.275], [7.371, 5.639, 0.84], [1.716, 3.014, 9.519], [0.184, 5.138, 9.331], [9.371, 9.049, 0.358], [6.157, 3.568, 8.475], [4.993, 6.893, 0.927], [4.16, 5.242, 5.228], [10.044, 10.563, 6.061], [1.118, 8.114, 6.833], [6.649, 6.199, 5.903], [9.108, 1.133, 1.717], [10.838, 3.301, 0.564], [7.292, 8.038, 1.668], [1.911, 10.537, 9.047], [0.191, 0.048, 0.203], [8.332, 3.08, 6.768], [9.187, 7.388, 4.349], [8.629, 3.034, 9.57], [3.897, 8.924, 3.658], [3.869, 1.347, 10.625], [5.45, 6.905, 8.079], [5.142, 9.748, 8.574], [10.837, 2.789, 7.099], [5.96, 3.074, 6.047], [9.281, 5.854, 6.612], [3.574, 2.043, 7.658], [6.825, 1.035, 7.744], [6.454, 8.88, 4.659], [8.119, 0.88, 4.571], [7.213, 8.235, 9.632], [4.369, 1.454, 3.639], [9.565, 9.59, 3.019], [1.971, 0.191, 2.255], [3.409, 4.719, 8.027], [2.888, 7.43, 9.478], [6.733, 2.712, 1.19], [9.591, 10.763, 9.108], [2.483, 2.952, 5.238], [10.286, 6.482, 0.9], [4.853, 4.218, 10.842], [3.829, 7.904, 6.134], [1.357, 8.44, 1.143], [8.723, 3.866, 3.54], [7.762, 8.979, 7.038], [7.355, 0.203, 10.686], [1.908, 5.175, 0.247], [1.46, 5.447, 6.307], [0.016, 8.565, 9.336], [3.327, 6.325, 2.9], [4.138, 9.516, 0.471], [1.044, 8.02, 4.104], [6.433, 0.185, 2.379], [4.761, 10.785, 5.981], [0.288, 5.498, 3.698], [2.278, 3.732, 2.537], [0.124, 1.976, 3.727], [6.326, 6.045, 3.177], [8.221, 5.628, 9.193]], "Si": [[0.907, 4.112, 10.4], [6.454, 6.672, 1.688], [6.9, 2.563, 7.33], [10.335, 9.784, 10.221]]}}, "run_times": ["r²SCAN response to a field in our DFT code, 4 runs (97 to 102 atoms): 26 to 33 s each on one H100."]}